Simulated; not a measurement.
{"formula": "ZrZn22", "space_group": "Fd-3m", "property": "relaxed structure and formation energy", "method": {"name": "r²SCAN", "program": "dft", "known_error": "On alloys and other crystals with few anions or none in our tests, it missed measured formation enthalpies by 0.05 eV per atom and volumes by 1.5% on average. Its competing phases and elements may have used any of our builds. Put on one zero, their energies agreed within 0.13 meV per atom in nine of ten, but about one magnetic run in fifty ended in another state."}, "notes": ["A learned potential took the relaxation's first steps, and DFT finished it. No distortion of lower symmetry was looked for, except any that an order of spins or orbitals brings, so the crystal may be unstable against one.", "The hull is built from a list of measured and predicted phases of these elements, in the same method. Most of those were relaxed by a learned potential and then loosely by DFT, which in a few left the potential's cell as it was.", "In our tests the cohesive energies of 22 transition metals missed by 0.4 eV per atom on average, and a compound carries its elements' errors in proportion.", "The states at the Fermi level are averaged over about 0.1 eV.", "A label such as Zn1 counts that element's sites, in the structure's order.", "The formation energy is relative to ω-Zr (lower in r²SCAN than its usual form) and hcp Zn.", "Our list of phases has no other structure of this formula, so none was compared."], "values": {"formation_energy_eV_per_atom": -0.078, "energy_above_hull_meV_per_atom": 7, "cohesive_energy_eV_per_atom": 1.73, "band_gap_eV": 0.0, "states_at_fermi_level_per_eV_per_atom": 0.15, "unenhanced_sommerfeld_coefficient_mJ_per_K2_per_mol_of_atoms": 0.36, "density_g_per_cm3": 7.54, "volume_Å3_per_atom": 14.65, "magnetic_order": "none", "dimensions_of_bonding": 3, "is_polar": false, "nearest_neighbours_Å": {"Zn–Zn": 2.47, "Zr–Zn": 2.98}, "neighbours": {"Zr": "16 Zn (12 at 2.98 and 4 at 3.01 Å)", "Zn1": "12 Zn at 2.92 Å and 2 Zr at 3.01 Å", "Zn2": "12 Zn (6 at 2.47 and 6 at 2.79 Å) [icosahedron]", "Zn3": "12 Zn at 2.47 to 2.79 Å", "Zn4": "11 Zn at 2.50 to 2.92 Å and 1 Zr at 2.98 Å"}, "lowest_mixture_of_other_formulas": [{"formula": "ZrZn12", "space_group": "I4/mmm", "share_of_atoms": 0.565, "formation_energy_eV_per_atom": -0.151, "structure_is_from": "Alexandria"}, {"formula": "Zn", "share_of_atoms": 0.435}], "energy_above_that_mixture_meV_per_atom": 7}, "measured": ["Measured at an unlisted temperature: a = 14.103 Å (Samson, Acta Crystallographica 14, 1229, 1961; COD 2310479). The relaxed volume is 3.9% smaller. In the measured cell, the relaxed fractional coordinates put every atom within 0.01 Å of its measured place.", "Measured: volume 15.24 Å³/atom (diffraction)."], "structure": {"origin_choice": 2, "cell": {"a": 13.916}, "sites": [["Zr", "8a", 0.125, 0.125, 0.125], ["Zn", "16c", 0, 0, 0], ["Zn", "16d", 0.5, 0.5, 0.5], ["Zn", "48f", 0.4856, 0.125, 0.125], ["Zn", "96g", 0.0616, 0.0616, 0.3194]], "relaxed_in": "r²SCAN", "before_relaxation": {"source": "a measured one from the Crystallography Open Database", "space_group": "Fd-3m", "origin_choice": 2, "cell": {"a": 14.103}, "sites": [["Zr", "8a", 0.125, 0.125, 0.125], ["Zn", "16c", 0, 0, 0], ["Zn", "16d", 0.5, 0.5, 0.5], ["Zn", "48f", 0.485, 0.125, 0.125], ["Zn", "96g", 0.062, 0.062, 0.3195]]}}, "notes_on_the_results": {"notes": ["The relaxed crystal is itself among the listed phases, one from the Materials Project, and the Materials Project or the COD lists a sample in its space group.", "No lower state came from starting with parallel or opposed spins."]}, "run_times": {"relaxation_and_ground_state": ["The learned potential PET-MAD, first guess at the structure, which DFT may not use (46 atoms): 13 s on 4 vCPUs (AMD EPYC).", "r²SCAN single point (46 atoms, 16 k-points, spin-polarised): 21 s on 4 vCPUs (AMD EPYC).", "r²SCAN single point, 7 runs: from 10 s (46 atoms, 4×4×4 k-mesh, light settings) to 36 s (92 atoms, 32 k-points, spin-polarised, light settings) on 16 vCPUs (AMD EPYC), summing to 2.4 min.", "r²SCAN relaxation (46 atoms, 4×4×4 k-mesh, 5 steps): 35 s on 16 vCPUs (AMD EPYC).", "r²SCAN single point with band energies (46 atoms, 4×4×4 k-mesh, bands at 32 k-points): 28 s on 16 vCPUs (AMD EPYC).", "Together these used 58 vCPU-minutes."]}}